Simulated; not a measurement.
{"formula": "PdCrTaO6", "space_group": "P4_2nm", "property": "electric field gradients and quadrupole couplings", "method": {"name": "r²SCAN+U (U = 1 eV on Cr)", "program": "dft", "known_error": "In our tests on 74 crystals, none a known magnet or with a U, 83 quadrupole couplings lay typically 10% from the measured ones, but small ones can be far off, and in four salts with nearly degenerate d orbitals Fe's Mössbauer splittings were mostly 1.6 to 3 times too large."}, "notes": ["The gradients are for atoms at rest. Vzz is the tensor's principal value of largest size. A coupling is the size of eQVzz/h, for the isotope's tabulated quadrupole moment Q (Stone, IAEA, INDC(NDS)-0833, 2021). A site's number counts its element's sites in the structure's order.", "Spin–orbit coupling is left out, which can move the gradients at and beside Ta. In our tests it moved some heavy elements' by next to nothing, and Bi's in Bi₂Se₃ by over half.", "The gradients are those of the magnetic state, whose order, uneven filling of the orbitals or slight distortion can give a site a gradient or an asymmetry that the structure's symmetry forbids. Where it makes a site's atoms differ, the largest is given. An NQR line leaves out the hyperfine field of that order, which would split it.", "The remaining notes are on the crystal's structure and ground state.", "In our tests on oxides, the gap in r²SCAN with a U missed measured ones by 0.5 eV on average, and was about as often too wide as too narrow.", "r²SCAN+U can choose the wrong magnetic order, or give one to a crystal that really has none."], "caution": "Some of these results are doubtful; see the notes after them.", "values": {"sites": {"Pd": {"Vzz_1e21_V_per_m2": null}, "Cr": {"Vzz_1e21_V_per_m2": -1.3, "asymmetry": 0.94, "isotope": "53Cr", "quadrupole_coupling_size_MHz": 4.7, "highest_NQR_line_MHz": 2.67}, "Ta": {"Vzz_1e21_V_per_m2": -14.6, "asymmetry": 0.6, "isotope": "181Ta", "quadrupole_coupling_size_MHz": 1123, "highest_NQR_line_MHz": 231}, "O1": {"Vzz_1e21_V_per_m2": 10.8, "asymmetry": 0.86, "Vzz_axis": "towards a neighbouring Pd", "isotope": "17O", "quadrupole_coupling_size_MHz": 6.66, "highest_NQR_line_MHz": 1.8}, "O2": {"Vzz_1e21_V_per_m2": 10.8, "asymmetry": 0.58, "Vzz_axis": "towards a neighbouring Pd", "isotope": "17O", "quadrupole_coupling_size_MHz": 6.68, "highest_NQR_line_MHz": 1.9}, "O3": {"Vzz_1e21_V_per_m2": 11.0, "asymmetry": 0.6, "Vzz_axis": "towards a neighbouring Pd", "isotope": "17O", "quadrupole_coupling_size_MHz": 6.83, "highest_NQR_line_MHz": 1.93}}}, "structure": {"cell": {"a": 4.612, "c": 9.13}, "sites": [["Pd", "2a", 0, 0, 0], ["Cr", "2a", 0, 0, 0.3339], ["Ta", "2a", 0, 0, 0.6654], ["O", "4c", 0.1934, 0.1934, 0.1695], ["O", "4c", 0.1955, 0.1955, 0.5022], ["O", "4c", 0.1974, 0.1974, 0.8293]], "relaxed_in": "r²SCAN+U (U = 1 eV on Cr)", "starting_structure": "a calculated one from the Alexandria database"}, "ground_state": {"method": "r²SCAN+U", "program": "dft", "energy_above_hull_meV_per_atom": 15, "magnetic_order": "antiferromagnetic"}, "notes_on_the_results": {"notes": ["In 10²¹ V/m², Vzz comes out as +2.76 (asymmetry 0.56) at Pd. That isn't given as a value, since it's what is left of large parts that cancel, on which our codes have disagreed.", "By Löwdin's projections, O1's p orbital along the axis of Vzz holds 1.49 electrons, and the two across it 1.73 each on average; O2's p orbital along the axis of Vzz holds 1.49 electrons, and the two across it 1.73 each on average; O3's p orbital along the axis of Vzz holds 1.48 electrons, and the two across it 1.73 each on average. These counts move charge from anions to cations, so they compare only between sites with like neighbours, and to about 0.03 electron. In our tests such counts followed large changes of a gradient, but not always those of about 10%.", "Where the asymmetry is near 1, Vzz's sign and axis say little."]}, "run_times": {"this_property": ["r²SCAN+U single point with electric field gradients (36 atoms, 96 k-points, spin-polarised): 43 s on 16 vCPUs (AMD EPYC).", "r²SCAN+U single point (36 atoms, 96 k-points, spin-polarised): 62 s on 16 vCPUs (AMD EPYC).", "Together these used 28 vCPU-minutes."]}}